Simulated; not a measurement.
{"reaction": "[NbO(OH)₄(H₂O)]⁻ + C₄H₆O₆ ⇌ [NbO(C₄H₄O₆)(OH)₂]⁻ + 3 H₂O", "what": "Exchange of hydroxide, oxide or water for C₄H₆O₆, to give Nb(V) with 1 × L-tartrate, at a net charge of −1", "ligand": {"name": "L-tartrate", "as_a_neutral_molecule": "C₄H₆O₆", "SMILES_without_its_movable_protons,_and_with_its_donors_numbered": "[O-:2]C(=[O:3])[C@H]([O-:1])[C@@H]([O-:6])C([O-:4])=[O:5]"}, "about": "An equilibrium in water at 25 °C and infinite dilution, of the sort that decides what wet etches, cleans and polishes dissolve and keep in solution. A complex here has one central atom, and is given in its lowest form found, with whatever number of bound waters that has. Ions and ligands are crossed to fill series, so many of these species would really precipitate, polymerise or react further, or form too slowly to be seen, and none of that is considered.", "series": ["Exchange of hydroxide, oxide or water for C₄H₆O₆, to give M(V) with 1 × L-tartrate, at a net charge of −1", "Exchange of hydroxide, oxide or water for L, with a charge of 0, to give Nb(V) with 1 × L, at a net charge of −1", "Exchange of hydroxide, oxide or water for C₄H₆O₆, to give Nb(V) with n × L-tartrate, at a net charge of −1", "Exchange of hydroxide, oxide or water for C₄H₆O₆, to give Nb(V) with 1 × L-tartrate, at a net charge of q"], "method": {"solvent": "There are two models of the water, both inside a continuum. The fuller one gives each solute 12 explicit outer waters, beyond any that are bound to its centre. The other has no outer waters. The continuum has no hydrogen bonds, and hydrates small or highly charged ions too weakly, so without outer waters a reaction that neutralises charge is often too favourable by many powers of ten.", "structures": "The learned potential OrbMol-v2, with a cheap continuum and corrections from DFT, searched the number of bound waters, the donors, the protons' places, the shape and the conformation. The lowest forms were then relaxed in B3LYP-D4 by PySCF, in C-PCM water with SMD's radii, with def2-SVP on H to F, def2-TZVP on heavier atoms (less the main groups' f functions), and diffuse functions on N, chalcogens and halogens. They were ranked by their free energy in ωB97M-V, the main method, less 8 kJ/mol for each bound water, which is our estimate of its gain from outer waters. The lowest was given outer waters, as were any close second and any likely form with one or two more bound waters, which may last only among outer ones. The lowest of those was then taken, by that method and the potential's vibrations, or by DFT's own where those were in doubt. It's used in every method. The model with no outer waters uses the form from which that cluster was begun, which needn't be its own lowest. Except under its clusters, a species is described below as it is with no outer waters.", "outer_waters": "The learned potential searched about 250 arrangements of the outer waters on that form, and B3LYP-D4 relaxed the whole of the likeliest cluster in which the solute keeps its protons and ligands. Its vibrations are from one-sided differences of DFT's forces, less the potential's estimate of their anharmonic error. A solute X has the chemical potential of X(H₂O)₁₂, less that of (H₂O)₁₂ at a twelfth of the liquid's concentration. One minimum so stands for the liquid's many arrangements. Bound waters may come off as it relaxes, which leaves more than 12 outer ones, and those further ones are subtracted at water's own chemical potential. The solute's conformation isn't searched again among the waters, so it may keep an inner hydrogen bond that they would really open. A free ligand, or an ion with only water's ligands, usually has the mean of two or three independent searches. Any CCSD(T) value with outer waters is ωB97M-V's, plus what CCSD(T) changes in the reaction without them, in which each proton is for this counted as H₃O⁺ less H₂O. There is none if a species has another form among the waters.", "free_energies": "All methods share the terms for nuclear motion: a rigid rotor with B3LYP-D4's unscaled harmonic vibrations, from differences of its forces, with Grimme's free-rotor entropy for modes under about 100 cm⁻¹. Small imaginary wavenumbers, which waters' nearly free turns often give, count as real. The terms include the spin's multiplicity and the symmetry number, which for a complex and its clusters is that of its donors on the nearest ideal polyhedron, halved if it's chiral and its ligand isn't. A linear complex has the whole molecule's, if that is larger. Other forms, conformers and orbital degeneracy aren't counted. Solutes are at 1 mol/L, and water is the pure liquid.", "stand_ins": "So it searched again, with a closed-shell element standing in for the centre, for the forms and outer waters of [NbO(OH)₄(H₂O)]⁻, and for the forms and outer waters of [NbO(C₄H₄O₆)(OH)₂]⁻. DFT relaxed both results with the real element, and the second was taken if it was clearly lower or a new form.", "energies": "Final energies are single points by PySCF, in the def2-TZVPD basis with density fitting, in SMD's continuum of water at 25 °C, with SMD18's radii for Br and I and at least 2 Å for each metal. Elements past Kr have def2's scalar-relativistic core potentials, and there is no other relativity, no spin–orbit coupling and no counterpoise correction. The second continuum is C-PCM, with 1.2 times the van der Waals radii (1.32 Å for H, and at least 2.4 Å for metals) and no surface tensions. The values in a vacuum are on the same structures. There most ions with two or more negative charges don't bind their last electrons, which only the basis holds in. CCSD(T) is a composite estimate of its basis limit in a vacuum, with ωB97M-V's solvation energy added: Hartree–Fock in quadruple zeta, MP2's correlation extrapolated from triple and quadruple zeta (both by PySCF), and Psi4's DLPNO-CCSD(T) less its local MP2 in triple zeta, with its normal cut-offs, but for a tight one on pairs and looser ones on triples. The bases are jun-cc-pV(n+d)Z for H, B to F and Al to Cl, cc-pwCVnZ for the d block, and aug-cc-pwCVnZ less its highest diffuse shell for the heavier p block, with core potentials from Cu on. The d block's outer cores and the heavier p block's d shells are correlated, and other cores are frozen. On 14 small reactions of ours, the local approximation was 0.014 eV (0.6% of their mean size) from canonical CCSD(T) on average, and at most 0.04 eV (3%), and bound every complex a little too weakly. The local approximation can err more for a metal's oxo ions than for other species. On seven such reactions it was within 0.04 eV of canonical CCSD(T) for four, and off by 1.0, 2.2 and 2.3 powers of ten for the rest, the last being for HMnO₄'s pKa with no outer waters, which it puts at −2.0 against the canonical −4.3 (about 50% off).", "water": "With outer waters, a water molecule's chemical potential is the step from (H₂O)₁₂ to (H₂O)₁₃, by the means of about 16 searches of each. Without them, it's that of one molecule in the continuum, at 55.34 mol/L.", "properties": "Charges, spins and Wiberg's bond orders are of ωB97M-V's orbitals in SMD, in intrinsic atomic orbitals that are built on the free atoms' Hartree–Fock orbitals. The frontier levels are that calculation's too, where the lowest empty one is often a diffuse state, and the dipole is about the centre of mass.", "tests": "Of 464 species that were searched again with twice the starts, 13 came out over 14 kJ/mol lower with outer waters, which is 2.5 powers of ten in a constant, and 13 as much higher. The largest fall was 25 kJ/mol. Of 925 searches of outer waters on ions that had several, 1 ended over 25 kJ/mol above their middle one, or the lower of two. Such a stray is left out, but wouldn't be noticed in a complex with a ligand, which nearly always has only one. In 189 reactions with no outer waters, ωB97M-V/def2-QZVPPD was 2.9 kJ/mol from the main method on average (4.2% of their free energies' mean size). In 189 reactions with no outer waters, ωB97M-V by Psi4 was 0.9 kJ/mol from the main method on average (1.3% of their free energies' mean size).", "runs": "The runs below include those on rival forms, whose warnings needn't apply to the forms that are used."}, "results": [{"model": "with 12 outer waters", "equation": "[NbO(OH)₄(H₂O)]⁻ + C₄H₆O₆ ⇌ [NbO(C₄H₄O₆)(OH)₂]⁻ + 3 H₂O", "known_error": "We found too few measured constants of this sort to check it. As a rough guide, this is the check of our binding constants. Against 553 binding constants that were measured, or follow from measured constants, ωB97M-V's values with 12 outer waters were 2.5 powers of ten off on average (50% of their mean size), with a mean error of +1.8.", "scatter": "Independent searches of one solute's outer waters scatter by about 6 kJ/mol, which here is a standard deviation of about 1.4 in the value.", "log₁₀ K of exchange": {"ωB97M-V": 8.8, "PBE0-D3(BJ)": 10.5, "r²SCAN-D4": 8.3, "CCSD(T)": 9.9}, "agreement": "The 4 methods agree in sign, and span 2.2, or 25% of ωB97M-V's value. They share the structures and the model of the water, whose errors aren't in that spread."}, {"model": "with no outer waters", "equation": "[NbO(OH)₄(H₂O)]⁻ + C₄H₆O₆ ⇌ [NbO(C₄H₄O₆)(OH)₂]⁻ + 3 H₂O", "known_error": "We found too few measured constants of this sort to check it. As a rough guide, this is the check of our binding constants. Against 553 binding constants that were measured, or follow from measured constants, ωB97M-V's values with no outer waters were 9.3 powers of ten off on average (185% of their mean size), with a mean error of +9.3.", "log₁₀ K of exchange": {"ωB97M-V": 13.7, "PBE0-D3(BJ)": 14.0, "r²SCAN-D4": 13.0, "LC-ωPBE-D3(BJ)": 15.0, "CCSD(T)": 14.9}, "agreement": "The 5 methods agree in sign, and span 2.0, or 15% of ωB97M-V's value. They share the structures and the model of the water, whose errors aren't in that spread.", "in_another_continuum": {"ωB97M-V in C-PCM": 14.6}}], "free_energy's_parts_kJ_per_mol": {"ωB97M-V energy in a vacuum": -93.3, "ωB97M-V SMD solvation": 46.6, "B3LYP-D4 nuclear motion, with spin and symmetry": -31.6, "total with no outer waters": -78.3, "ωB97M-V change to the model with outer waters": 28.2, "total with 12 outer waters": -50.1}, "species": [{"species": "[NbO(OH)₄(H₂O)]⁻", "spin": "singlet", "coordination_number": 6, "shape": "distorted octahedral", "opposite_each_other": ["H₂O and O", "OH and OH", "OH and OH"], "bonds_to_the_centre": [{"donor": "O", "B3LYP-D4_lengths_Å": [1.757], "ωB97M-V_bond_orders": [1.69]}, {"donor": "OH", "B3LYP-D4_lengths_Å": [1.982, 1.998, 2.034, 2.035], "ωB97M-V_bond_orders": [0.77, 0.72, 0.63, 0.62]}, {"donor": "H₂O", "B3LYP-D4_lengths_Å": [2.583], "ωB97M-V_bond_orders": [0.13]}], "ωB97M-V_charges_e": {"Nb": 1.81, "OH, on average": -0.53, "O": -0.79, "H₂O": 0.08}, "most_positive_proton": {"on": "O", "ωB97M-V_charge_e": 0.42, "B3LYP-D4_bond_length_Å": 0.97}, "ωB97M-V_levels_eV": {"highest filled": -10.096, "lowest empty": 0.737}, "ωB97M-V_dipole_D": 12.19, "ωB97M-V_SMD_solvation_energy_kJ_per_mol": -361.4, "CCSD_T1_diagnostic": 0.0208, "B3LYP-D4_zero_point_energy_kJ_per_mol": 200.4, "symmetry_number": 4, "searched": {"relaxations by the learned potential": 528, "constitutions ranked by DFT": 22, "forms that DFT began to relax": 15}, "other_forms": [{"form": "[NbO(OH)₄]⁻", "spin": "singlet", "shape": "square pyramidal", "donors": {"OH": 4, "O": 1}, "free_energy_above_it_with_no_outer_waters_kJ_per_mol": {"ωB97M-V": -2.8, "PBE0-D3(BJ)": -9.1, "r²SCAN-D4": -3.4, "LC-ωPBE-D3(BJ)": -6.7}}, {"form": "[NbO₂(OH)₂]⁻", "spin": "singlet", "shape": "tetrahedral", "donors": {"OH": 2, "O": 2}, "free_energy_above_it_with_no_outer_waters_kJ_per_mol": {"ωB97M-V": 4.4, "PBE0-D3(BJ)": -7.9, "r²SCAN-D4": 5.9, "LC-ωPBE-D3(BJ)": -1.4}}], "forms_compared_with_outer_waters": {"about": "Each is from its own search, and as DFT left it. Their free energies are by ωB97M-V and the learned potential's vibrations, and are unsure by about 10 kJ/mol. ", "forms": [{"form": "[NbO(OH)₄(H₂O)]⁻", "spin": "singlet", "shape": "octahedral", "donors": {"OH": 4, "O": 1, "H₂O": 1}, "free_energy_kJ_per_mol": 0}, {"form": "[NbO(OH)₄]⁻", "spin": "singlet", "shape": "square pyramidal", "donors": {"OH": 4, "O": 1}, "free_energy_kJ_per_mol": 17}]}, "its_clusters_with_outer_waters": [{"hydrogen_bonds_given_to_the_outer_waters": 5, "hydrogen_bonds_taken_from_them": 8, "ωB97M-V_charge_on_them_e": -0.3, "B3LYP-D4_bonds_to_the_centre_Å": {"O": [1.755], "OH": [1.977, 2.021, 2.044, 2.047], "H₂O": [2.464]}, "ωB97M-V_chemical_potential_less_that_with_no_outer_waters_kJ_per_mol": -13.6}, {"hydrogen_bonds_given_to_the_outer_waters": 6, "hydrogen_bonds_taken_from_them": 8, "ωB97M-V_charge_on_them_e": -0.29, "B3LYP-D4_bonds_to_the_centre_Å": {"O": [1.791], "OH": [1.939, 2.004, 2.015, 2.067], "H₂O": [2.42]}, "ωB97M-V_chemical_potential_less_that_with_no_outer_waters_kJ_per_mol": -12.9}]}, {"species": "C₄H₆O₆", "spin": "singlet", "the_ligands'_movable_protons_are_on": {"carboxyl O": 2, "alcohol O": 2}, "most_positive_proton": {"on": "O", "ωB97M-V_charge_e": 0.438, "B3LYP-D4_bond_length_Å": 0.977}, "ωB97M-V_most_negative_donor's_charge_e": -0.63, "ωB97M-V_levels_eV": {"highest filled": -10.452, "lowest empty": 0.773}, "ωB97M-V_dipole_D": 5.71, "ωB97M-V_SMD_solvation_energy_kJ_per_mol": -78.4, "CCSD_T1_diagnostic": 0.0147, "B3LYP-D4_zero_point_energy_kJ_per_mol": 299.2, "symmetry_number": 1, "searched": {"relaxations by the learned potential": 220, "constitutions ranked by DFT": 1, "forms that DFT began to relax": 5}, "its_clusters_with_outer_waters": [{"hydrogen_bonds_given_to_the_outer_waters": 3, "hydrogen_bonds_taken_from_them": 6, "ωB97M-V_charge_on_them_e": 0.05, "ωB97M-V_chemical_potential_less_that_with_no_outer_waters_kJ_per_mol": 4.9}, {"hydrogen_bonds_given_to_the_outer_waters": 4, "hydrogen_bonds_taken_from_them": 5, "ωB97M-V_charge_on_them_e": 0.13, "ωB97M-V_chemical_potential_less_that_with_no_outer_waters_kJ_per_mol": 5.6}, {"hydrogen_bonds_given_to_the_outer_waters": 3, "hydrogen_bonds_taken_from_them": 4, "ωB97M-V_charge_on_them_e": 0.14, "ωB97M-V_chemical_potential_less_that_with_no_outer_waters_kJ_per_mol": -3.9}]}, {"species": "[NbO(C₄H₄O₆)(OH)₂]⁻", "spin": "singlet", "coordination_number": 6, "shape": "distorted octahedral", "opposite_each_other": ["O and alcohol OH of C₄H₄O₆", "OH and carboxyl O of C₄H₄O₆"], "bonds_to_the_centre": [{"donor": "carboxyl O of C₄H₄O₆", "B3LYP-D4_lengths_Å": [2.129, 2.141], "ωB97M-V_bond_orders": [0.43, 0.43]}, {"donor": "alcohol OH of C₄H₄O₆", "B3LYP-D4_lengths_Å": [2.433], "ωB97M-V_bond_orders": [0.16]}, {"donor": "O", "B3LYP-D4_lengths_Å": [1.733], "ωB97M-V_bond_orders": [1.83]}, {"donor": "OH", "B3LYP-D4_lengths_Å": [1.945, 1.945], "ωB97M-V_bond_orders": [0.83, 0.85]}], "ωB97M-V_charges_e": {"Nb": 1.8, "C₄H₄O₆": -1.27, "OH, on average": -0.42, "O": -0.69}, "the_ligands'_movable_protons_are_on": {"alcohol O, bound to the centre": 1, "alcohol O": 1}, "most_positive_proton": {"on": "O", "ωB97M-V_charge_e": 0.428, "B3LYP-D4_bond_length_Å": 0.972}, "ωB97M-V_levels_eV": {"highest filled": -10.098, "lowest empty": 0.663}, "ωB97M-V_dipole_D": 12.26, "ωB97M-V_SMD_solvation_energy_kJ_per_mol": -300.9, "CCSD_T1_diagnostic": 0.0198, "B3LYP-D4_zero_point_energy_kJ_per_mol": 316.1, "symmetry_number": 1, "searched": {"relaxations by the learned potential": 528, "constitutions ranked by DFT": 64, "forms that DFT began to relax": 18}, "other_forms": [{"form": "[NbO(C₄H₄O₆)(OH)₂]⁻", "spin": "singlet", "shape": "octahedral", "donors": {"carboxyl O of C₄H₄O₆": 2, "alcohol O of C₄H₄O₆": 1, "OH": 2, "O": 1}, "the_ligands'_movable_protons_are_on": {"alcohol O": 1, "carboxyl O": 1}, "free_energy_above_it_with_no_outer_waters_kJ_per_mol": {"ωB97M-V": 0.0, "PBE0-D3(BJ)": -2.3, "r²SCAN-D4": -4.1, "LC-ωPBE-D3(BJ)": 1.3}}, {"form": "[NbO(C₄H₃O₆)(OH)(H₂O)]⁻", "spin": "singlet", "shape": "octahedral", "donors": {"carboxyl O of C₄H₃O₆": 2, "alcohol O of C₄H₃O₆": 1, "O": 1, "OH": 1, "H₂O": 1}, "the_ligands'_movable_protons_are_on": {"alcohol O": 1}, "free_energy_above_it_with_no_outer_waters_kJ_per_mol": {"ωB97M-V": 8.8, "PBE0-D3(BJ)": 8.5, "r²SCAN-D4": 7.1, "LC-ωPBE-D3(BJ)": 9.7}}], "B3LYP-D4_harmonic_wavenumbers_cm⁻¹": "61 66 85 112 139 168 172 188 206 210 227 251 262 276 279 318 342 344 370 383 435 445 519 548 558 583 620 634 658 722 770 864 883 930 967 1040 1080 1138 1185 1206 1310 1312 1337 1347 1428 1438 1655 1688 2988 3112 3675 3738 3786 3793", "B3LYP-D4_atoms_Å": "Nb 0.000 0.000 0.000; O 0.020 1.345 -1.666; C -0.471 1.107 -2.838; O -0.390 1.873 -3.797; C -1.138 -0.265 -2.983; O -1.642 -0.598 -1.692; C -0.132 -1.341 -3.452; O 0.098 -1.210 -4.832; C 1.196 -1.349 -2.673; O 1.157 -1.096 -1.412; O 2.226 -1.635 -3.289; H -1.954 -0.208 -3.718; H -0.608 -2.318 -3.228; O -1.428 1.092 0.741; O -0.517 -1.706 0.777; O 1.332 0.574 0.949; H 1.032 -1.447 -4.982; H -0.007 -2.071 1.517; H -2.022 -1.493 -1.686; H -2.309 1.069 0.335", "forms_compared_with_outer_waters": {"about": "Each is from its own search, and as DFT left it. Their free energies are by ωB97M-V and the learned potential's vibrations, and are unsure by about 10 kJ/mol. ", "forms": [{"form": "[NbO(C₄H₄O₆)(OH)₂]⁻", "spin": "singlet", "shape": "octahedral", "donors": {"carboxyl O of C₄H₄O₆": 2, "alcohol OH of C₄H₄O₆": 1, "OH": 2, "O": 1}, "the_ligands'_movable_protons_are_on": {"alcohol O, bound to the centre": 1, "alcohol O": 1}, "free_energy_kJ_per_mol": 0}, {"form": "[NbO(C₄H₄O₆)(OH)₂]⁻", "spin": "singlet", "shape": "octahedral", "donors": {"carboxyl O of C₄H₄O₆": 2, "alcohol O of C₄H₄O₆": 1, "OH": 2, "O": 1}, "the_ligands'_movable_protons_are_on": {"alcohol O": 1, "carboxyl O": 1}, "free_energy_kJ_per_mol": 5}]}, "its_clusters_with_outer_waters": [{"hydrogen_bonds_given_to_the_outer_waters": 3, "hydrogen_bonds_taken_from_them": 8, "ωB97M-V_charge_on_them_e": -0.11, "B3LYP-D4_bonds_to_the_centre_Å": {"carboxyl O of C₄H₄O₆": [2.108, 2.122], "alcohol OH of C₄H₄O₆": [2.359], "O": [1.756], "OH": [1.935, 1.965]}, "ωB97M-V_chemical_potential_less_that_with_no_outer_waters_kJ_per_mol": -10.0}], "the_first_cluster's_B3LYP-D4_atoms_Å": "Nb 0.000 0.000 0.000; O 0.896 1.218 -1.489; C 0.818 1.021 -2.770; O 1.313 1.759 -3.617; C 0.091 -0.273 -3.140; O -0.886 -0.480 -2.133; C 1.085 -1.468 -3.184; O 1.888 -1.389 -4.336; C 1.942 -1.571 -1.918; O 1.335 -1.428 -0.789; O 3.151 -1.792 -2.021; H -0.375 -0.178 -4.132; H 0.462 -2.382 -3.206; O -1.447 1.313 0.201; O -1.066 -1.471 0.668; O 1.053 0.513 1.308; H 2.802 -1.584 -4.058; H -1.212 -1.512 1.664; H -1.439 -1.317 -2.330; H -2.328 1.023 -0.118; O -2.346 1.300 2.904; H -1.955 1.384 2.008; H -1.696 1.707 3.522; O -0.902 3.966 0.573; H -1.183 3.037 0.394; H -1.657 4.375 1.022; O -1.512 -1.352 3.280; H -1.942 -0.468 3.212; H -0.619 -1.123 3.633; O 0.954 -0.272 4.012; H 0.580 0.563 4.366; H 1.117 -0.055 3.069; O 1.094 3.134 2.320; H 1.205 2.229 1.956; H 0.410 3.532 1.732; O -1.153 -3.927 -0.513; H -1.110 -3.074 -0.014; H -1.750 -4.492 0.000; O -0.273 2.236 4.472; H 0.251 2.687 3.756; H -0.305 2.853 5.218; O -2.233 -2.610 -2.661; H -1.921 -3.204 -1.935; H -3.188 -2.441 -2.473; O 3.840 -0.081 0.557; H 3.707 -0.682 -0.196; H 2.933 0.140 0.843; O -4.826 0.254 2.353; H -5.001 -0.508 2.926; H -4.000 0.655 2.707; O -4.823 -1.930 -2.026; H -4.517 -1.388 -1.254; H -5.331 -2.660 -1.641; O -3.689 -0.453 -0.065; H -4.152 -0.254 0.785; H -2.899 -0.971 0.191"}], "run_times": ["a search by a learned potential (OrbMol-v2, with a cheap continuum), with single points by B3LYP-D4 in C-PCM water in PySCF, 2 runs (3 to 13 atoms): 18 to 125 s each on 8 vCPUs (AMD EPYC).", "relaxation of the likeliest forms by B3LYP-D4 in C-PCM water, in PySCF, 4 runs (13 to 23 atoms): 200 to 1,105 s each on 8 vCPUs (AMD EPYC, Intel Xeon).", "a search by a learned potential (OrbMol-v2, with a cheap continuum), with single points and forces by B3LYP-D4 in C-PCM water in PySCF (16 atoms): 188 s on 8 vCPUs (Intel Xeon).", "a search by a learned potential (OrbMol-v2, with a cheap continuum and a closed-shell stand-in for the centre), with single points by B3LYP-D4 in C-PCM water in PySCF (13 atoms): 72 s on 8 vCPUs (Intel Xeon).", "a search by a learned potential (OrbMol-v2, with a cheap continuum and a closed-shell stand-in for the centre), with single points and forces by B3LYP-D4 in C-PCM water in PySCF (16 atoms): 119 s on 8 vCPUs (Intel Xeon).", "relaxation of the likeliest forms by B3LYP-D4 in C-PCM water, in PySCF, 2 runs (3 to 7 atoms): 17 to 87 s each on 4 vCPUs (AMD EPYC).", "vibrations by B3LYP-D4 in C-PCM water, in PySCF, 3 runs (3 to 10 atoms): 5 to 218 s each on 4 vCPUs (AMD EPYC).", "def2-TZVPD single points in PySCF, in four functionals in SMD water, and in ωB97M-V also in C-PCM and a vacuum, 16 runs (3 to 20 atoms): 11 to 1,327 s each on 4 vCPUs (AMD EPYC, Intel Xeon).", "vibrations by B3LYP-D4 in C-PCM water, in PySCF, 5 runs (13 to 20 atoms): 182 to 491 s each on 16 vCPUs (AMD EPYC).", "a search for forms with more bound waters by a learned potential (OrbMol-v2, with a cheap continuum), with single points by B3LYP-D4 in C-PCM water in PySCF, 2 runs (16 to 23 atoms): 55 to 71 s each on 8 vCPUs (AMD EPYC).", "a search of outer waters by a learned potential (OrbMol-v2, with a cheap continuum), 9 runs (46 to 56 atoms): 449 to 1,247 s each on 32 vCPUs (AMD EPYC, Intel Xeon).", "relaxation with outer waters by B3LYP-D4 in C-PCM water, in PySCF, 15 runs (46 to 56 atoms): 469 to 2,605 s each on 16 vCPUs (AMD EPYC, Intel Xeon).", "a search of outer waters by a learned potential (OrbMol-v2, with a cheap continuum), with a closed-shell stand-in for the centre, 6 runs (46 to 56 atoms): 646 to 1,705 s each on 32 vCPUs (AMD EPYC, Intel Xeon).", "def2-TZVPD single points in PySCF, in three functionals in SMD water, 7 runs (46 to 52 atoms): 780 to 1,033 s each on 16 vCPUs (AMD EPYC, Intel Xeon).", "vibrations with outer waters by B3LYP-D4 in C-PCM water, in PySCF, 13 runs (49 to 56 atoms): 1,365 to 2,181 s each on 32 vCPUs (AMD EPYC, Intel Xeon).", "a search by a learned potential (OrbMol-v2, with a cheap continuum), with single points by B3LYP-D4 in C-PCM water in PySCF (16 atoms): 230 s on 16 vCPUs (AMD EPYC).", "a search by a learned potential (OrbMol-v2, with a cheap continuum), with single points and forces by B3LYP-D4 in C-PCM water in PySCF (29 atoms): 880 s on 16 vCPUs (Intel Xeon).", "a search by a learned potential (OrbMol-v2, with a cheap continuum and a closed-shell stand-in for the centre), with single points and forces by B3LYP-D4 in C-PCM water in PySCF (29 atoms): 926 s on 16 vCPUs (AMD EPYC).", "relaxation of the likeliest forms by B3LYP-D4 in C-PCM water, in PySCF (26 atoms): 1,268 s on 16 vCPUs (AMD EPYC).", "def2-TZVPD single points in PySCF, in four functionals in SMD water, and in ωB97M-V also in C-PCM and a vacuum, 2 runs (23 atoms): 724 to 739 s each on 8 vCPUs (AMD EPYC, Intel Xeon).", "def2-TZVPD single points in PySCF, in three functionals in SMD water, 2 runs (56 atoms): 1,196 to 1,229 s each on 32 vCPUs (AMD EPYC)."]}